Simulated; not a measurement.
{"formula": "Cu2AuZnAl", "space_group": "P2_1/m", "property": "optical response and colour of a metal", "method": {"name": "r²SCAN", "program": "dft", "known_error": "In our tests on 21 metals, its reflectance near 633 nm missed the measured one by 4 percentage points in the median, but by 19 to 28 in copper, TiN and AuAl₂, and in an earlier test by 38 in VN."}, "notes": ["The spectrum is that of independent particles, without local fields or spin–orbit coupling. The free electrons' damping isn't calculated, but taken as 0.1 eV. The transitions between bands are smeared by 0.1 eV, and their lifetimes, which would smooth peaks and dips, are left out.", "A reflectance is a flat surface's at normal incidence, and the colour is that of its mirror reflection in daylight. They and ε are means over polarisations. The film is free-standing and has that mean ε, and the sunlight is AM1.5G. The sphere is far smaller than the wavelength, and a value for a range is a mean over photon energy. The dip is the lowest clear local minimum from 390 to 750 nm, and its place is only rough.", "r²SCAN puts the filled d bands of Cu and Au too high, so any transitions from them begin too low, in a true metal by some tenths of an eV.", "The lowest plasmon is taken as the first energy at which ε₁ rises through zero with an ε₂ under 2, or under 5 if that zero is sharp. The strongest peak of energy loss can lie far higher. Over 8 eV ε₁ often grazes zero, so the plasmon can be many eV wide, and another zero could have counted. Its energy hasn't been tested against measurement."], "values": {"unscreened_plasma_energy_of_free_electrons_eV": 6.9, "least_unscreened_plasma_energy_over_polarisations_eV": 6.75, "polarisation_of_plasmon_and_onset": "none, as they are those of the mean ε", "lowest_plasmon_eV": 12.66, "interband_onset_eV": null, "reflectance_percent": {"450 nm": 55, "550 nm": 69, "633 nm": 77, "650 nm": 78}, "permittivity_at_633_nm": {"ε1": -15, "ε2": 10}, "dip_in_reflectance": {"wavelength_nm": 400, "reflectance_percent": 45}, "interband_ε2": {"0.5 eV": 92, "0.75 eV": 60, "1 eV": 35, "1.25 eV": 22, "1.5 eV": 15, "2 eV": 9.1, "3 eV": 7.6, "5 eV": 4.8}, "plasmonic_quality_−ε1/ε2_at_633_nm": 1.5, "colour_CIELAB": {"L*": 87, "a*": -1, "b*": 13, "C*": 13}, "sunlight_absorbed_by_an_opaque_piece_percent": 23, "daylight_through_a_10_nm_film_percent": 36, "width_of_hyperbolic_range_eV": 0.0, "absorption_of_a_small_sphere_in_water_um2_per_um3": {"400 to 700 nm": 25, "700 to 1350 nm": 2.3}, "mean_interband_ε2_from_800_to_2500_nm": 40}, "structure": {"cell": {"a": 6.36, "b": 3.761, "c": 6.485, "beta": 104.57}, "sites": [["Cu", "2e", 0.0069, 0.25, 0.1461], ["Cu", "2e", 0.9669, 0.25, 0.5968], ["Au", "2e", 0.6624, 0.25, 0.8129], ["Zn", "2e", 0.3275, 0.25, 0.4862], ["Al", "2e", 0.2947, 0.25, 0.9022]], "relaxed_in": "r²SCAN", "starting_structure": "a calculated one from the Alexandria database"}, "ground_state": {"method": "r²SCAN", "program": "dft", "energy_above_hull_meV_per_atom": 89, "magnetic_order": "none"}, "notes_on_the_results": {"notes": ["The free electrons' plasma energy is 6.90 eV (7.0 along b, 6.9 at 50° from c and 6.8 at 35° from a). With the transitions between bands, the lowest plasmon lies at 12.66 eV, where the mean ε₁ rises through zero and ε₂, with the free electrons' part, is 1.6.", "Up to 8 eV, the mean ε₂ of the transitions between bands has a local peak of 10 at 3.4 eV. It is already over 1 at 0.3 eV, the lowest energy that is looked at, so no onset is given. A clear window, in which it stays under 1 just above the plasmon, is looked for only where the plasmon lies under 5 eV.", "At 633 nm, depending on the polarisation, the reflectance runs from 72 to 81%, a contrast of 9 points.", "Between 0.5 and 5 eV, a small sphere of it in water absorbs with its most prominent peak at 2.77 eV, where its cross-section for each volume is 42 μm² per μm³ and ε is −2.7 + 5.4i for the polarisation that absorbs most. By 5 eV that cross-section has risen further, to 110. The sphere's plasmon needs ε₁ near −3.5 and a small ε₂.", "From 2.89 eV to 3.37 eV, ε₁ is negative for one polarisation and positive for another. But to count as hyperbolic it has to be larger in size than ε₂ in both, and no such range is 0.05 eV wide. Within that stretch it comes nearest at 3.05 eV, where ε is −3.4 + 8.1i along b and 1.4 + 8.8i at 38° from a."]}, "run_times": {"this_property": ["r²SCAN single point with independent-particle optics (10 atoms, 384 k-points, 192-point k-mesh for the optics, 123 bands, k·p interpolation between the k-points): 2.2 min on 4 vCPUs (Intel Xeon)."]}}